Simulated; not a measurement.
{"title": "The residual resistivity of Al3Nb (D022) with O between the sites, 12.0 for each 100 of all its sites", "composition, at.%": {"Al": 67.0, "Nb": 22.3, "O": 10.7}, "the perfect crystal": "Al3Nb (D022), I4/mmm (139)", "series": ["The residual resistivity of Al3Nb (D022) with O between the sites", "The residual resistivity of Al3Nb (D022) with defects, about 12 for each 100 of all the crystal's sites", "The residual resistivity of conductors with O between the sites, about 12 for each 100 of all the crystal's sites"], "method": "The Kubo–Greenwood formula, summed by our own script on the levels and velocities of plane-wave PAW DFT in VASP 6.6.1, in r²SCAN, PBEsol and LDA, all on structures that PBEsol relaxed at 520 eV on 2×2×2 k-points. Each method has one self-consistent run on each cell, on 8 other inequivalent k-points, at 400 eV, with a Gaussian smearing of 0.1 eV and the PBE PAW datasets O, Al and Nb_pv. The runs have no spin, and no moments were tried. A periodic cell conducts perfectly by itself, so each one's conductivity, as a mean over directions, was summed with an added scattering rate η of 0.1 to 0.5 eV (a Lorentzian's half width), and fitted to 1/(ρ + aη) + cη. The result is the cells' mean ρ, and the extrapolation is our own. The atoms are at rest, so it leaves out phonons, as well as grain boundaries, surfaces, spin–orbit coupling and localisation beyond the cell.", "structures found by": "Three supercells of different shapes each had 144 Al and 48 Nb sites. In each, 23 O atoms were put at random, but at least 2.45 Å apart, on images of one place. That place is the lowest that the learned potential PET-MAD found for a lone one, by relaxing it from 7 holes and points between neighbours. Each cell was shaken and relaxed on PET-MAD, and PBEsol then relaxed its atoms and its cell. The disorder is frozen in, and wasn't annealed. We didn't calculate whether the crystal would hold so much, or would hold it in this form, so a real film may instead have other defects, clusters or a second phase.", "our tests": "We compared about 680 of our results with about 3 defects for each 100 sites, in PBEsol, with the dilute limit by another method and program, which they needn't match exactly. In hosts with ample carriers, about 530 defects with no spin gave a median of 0.99 times that limit, with four fifths between 0.78 and 1.22 times, and all between 0.3 and 2.5. Another 70 weak scatterers, whose limit is under 5 µΩ·cm, gave 0.8 to 2.3 times, and 34 that were run with spin 0.2 to 1.9. In semimetals and other hosts with few carriers, 46 gave 0.1 to 3.3 times. That leaves out the cases that we call unresolved and ten whose guests lay in another place, and no larger amount was compared. The functionals share these errors, so their spread is no bound on them.", "lab check": "This method narrowly passed its lab check on crystals. r²SCAN (or PBEsol, for three with moments) was off by a factor of 1.32 on average, where our limit for passing is 1.35, against the measured residual resistivities of 21 crystals with 2 to 26% of vacancies or solutes. It gave 0.6 to 1.3 times the measured value, but 3.5 times for one nitride whose perfect crystal is unstable. It put in the right order all ten pairs that differ only in amount, and whose measured values differ by over 20%. None had interstitials or exchanged atoms, and none was of NiAl, TiN, Ru, Mo, Rh or Ir.", "doubts": ["Some of these results are doubtful; see the notes after them."], "the methods' range, as % of their mean": 41, "each element's rough share of the states at the Fermi level within the atoms' spheres, in r²SCAN, %": {"Al": 10, "Nb": 85, "O": 5}, "the first cell": {"vectors, Å": [[-7.67, 7.735, -8.886], [3.85, 11.646, 8.91], [11.532, 3.879, -8.898]], "atoms, Å": [["O", 5.75, 9.94, 2.49], ["O", 9.63, 6.1, -6.47], ["O", 9.61, 13.59, -6.37], ["O", -1.91, 10.12, -6.42], ["O", 8.01, 4.2, -6.67], ["O", 0.02, 15.85, 1.96], ["O", 1.83, 5.43, 2.56], ["O", 5.77, 9.39, -2.4], ["O", -0.07, 7.7, -10.83], ["O", 3.83, 7.95, -1.94], ["O", 9.65, 17.18, -2.48], ["O", 5.39, 17.45, -2.34], ["O", -3.84, 11.69, -6.86], ["O", 4.36, 3.6, -2.28], ["O", 1.89, 9.38, -2.35], ["O", 0.02, 11.69, -6.89], ["O", 5.76, 17.12, -6.49], ["O", 1.97, 13.59, 6.45], ["O", 11.7, 15.81, -2.04], ["O", 5.76, 5.43, -6.55], ["O", 13.21, 13.59, -2.41], ["O", 4.17, 11.67, -10.83], ["O", 5.53, 21.34, -6.42], ["Al", 3.86, 11.65, -13.35], ["Al", -5.75, 7.84, -6.67], ["Al", 11.52, 5.84, -6.73], ["Al", -1.89, 9.68, -8.91], ["Al", 0.07, 9.64, -11.2], ["Al", -1.54, 11.65, -11.29], ["Al", -3.77, 7.78, -4.41], ["Al", -1.85, 7.57, -6.66], ["Al", -3.74, 9.63, -6.6], ["Al", 9.6, 9.71, -8.93], ["Al", -0.03, 5.84, -2.24], ["Al", -1.88, 7.76, -2.21], ["Al", 0.01, 7.73, -4.49], ["Al", 1.92, 7.8, -6.66], ["Al", -0.02, 9.68, -6.6], ["Al", 1.92, 9.69, -8.86], ["Al", 3.8, 9.77, -11.14], ["Al", 1.77, 11.64, -11.19], ["Al", 3.87, 15.51, -13.2], ["Al", -5.76, 11.39, -6.72], ["Al", 11.57, 9.74, -6.74], ["Al", 1.92, 5.8, -0.08], ["Al", 3.88, 5.55, -2.41], ["Al", 2.0, 7.56, -2.25], ["Al", 3.86, 7.75, -4.64], ["Al", 5.76, 7.97, -6.72], ["Al", 3.81, 9.76, -6.66], ["Al", 5.76, 9.75, -8.81], ["Al", 7.76, 9.7, -11.12], ["Al", 5.97, 11.64, -11.2], ["Al", -3.83, 11.64, -4.21], ["Al", -1.91, 11.92, -6.58], ["Al", 3.67, 5.89, 2.32], ["Al", 5.74, 5.77, -0.07], ["Al", 7.74, 5.91, -2.23], ["Al", 5.67, 7.55, -2.19], ["Al", 7.71, 7.81, -4.44], ["Al", 9.66, 7.97, -6.74], ["Al", 7.68, 9.8, -6.64], ["Al", 1.91, 13.54, -8.91], ["Al", 3.83, 13.56, -11.13], ["Al", 1.94, 15.5, -11.07], ["Al", -1.89, 9.68, -0.08], ["Al", 0.01, 9.71, -2.12], ["Al", -1.89, 11.63, -2.16], ["Al", 0.05, 11.67, -4.24], ["Al", 1.95, 11.61, -6.52], ["Al", 0.11, 13.64, -6.52], ["Al", 11.54, 11.62, -4.44], ["Al", 1.9, 7.93, 2.19], ["Al", 0.06, 9.77, 2.11], ["Al", 1.96, 9.72, 0.0], ["Al", 3.85, 9.8, -2.23], ["Al", 1.96, 11.83, -2.15], ["Al", 3.87, 11.67, -4.4], ["Al", 5.72, 11.68, -6.64], ["Al", 3.79, 13.56, -6.65], ["Al", 5.78, 13.55, -8.92], ["Al", 7.74, 13.58, -11.06], ["Al", 5.77, 15.49, -11.03], ["Al", 5.8, 17.39, -8.88], ["Al", -3.81, 13.57, -2.15], ["Al", 5.81, 19.31, -10.97], ["Al", -3.85, 15.5, -4.37], ["Al", -1.95, 15.25, -6.69], ["Al", 3.86, 9.63, 2.21], ["Al", 5.74, 9.67, 0.06], ["Al", 7.64, 9.66, -2.13], ["Al", 5.78, 11.8, -2.18], ["Al", 7.68, 11.66, -4.42], ["Al", 9.66, 11.6, -6.75], ["Al", 7.69, 13.54, -6.75], ["Al", 0.01, 15.52, -4.37], ["Al", 1.98, 15.51, -6.65], ["Al", 7.65, 9.62, 2.19], ["Al", 1.91, 17.37, -8.9], ["Al", 3.85, 17.45, -11.06], ["Al", 9.52, 11.55, -2.2], ["Al", -1.89, 13.58, -0.06], ["Al", -0.03, 13.59, -2.21], ["Al", -1.89, 15.49, -2.21], ["Al", 11.55, 15.48, -4.59], ["Al", 2.03, 11.62, 2.16], ["Al", 0.06, 13.4, 2.19], ["Al", 1.93, 13.6, 0.05], ["Al", 3.89, 13.69, -2.23], ["Al", 1.89, 15.45, -2.22], ["Al", 3.86, 15.51, -4.46], ["Al", 5.79, 15.3, -6.77], ["Al", 3.84, 17.44, -6.77], ["Al", 5.79, 21.27, -8.89], ["Al", -3.74, 17.4, -2.12], ["Al", 13.51, 15.48, -2.27], ["Al", 3.83, 11.63, 4.43], ["Al", 5.71, 11.76, 2.11], ["Al", 3.81, 13.62, 2.2], ["Al", 5.74, 13.61, 0.0], ["Al", 7.72, 13.61, -2.19], ["Al", 5.84, 15.56, -2.11], ["Al", 7.74, 15.52, -4.37], ["Al", 9.6, 15.55, -6.82], ["Al", 7.76, 17.43, -6.74], ["Al", -1.85, 17.48, -0.07], ["Al", 0.05, 17.42, -2.2], ["Al", -1.91, 19.32, -2.22], ["Al", 7.67, 11.63, 4.42], ["Al", 9.51, 11.54, 2.2], ["Al", 7.63, 13.5, 2.21], ["Al", 9.58, 13.51, -0.02], ["Al", 11.39, 13.33, -2.09], ["Al", 9.71, 15.36, -2.13], ["Al", 3.88, 19.34, -4.58], ["Al", 5.87, 19.44, -6.72], ["Al", 11.37, 13.37, 2.13], ["Al", 7.69, 7.75, -13.33], ["Al", 1.91, 15.52, 2.26], ["Al", -3.88, 5.99, -6.55], ["Al", 1.92, 17.47, 0.04], ["Al", 3.58, 17.43, -2.17], ["Al", 1.85, 19.46, -2.34], ["Al", 9.62, 5.86, -8.87], ["Al", 0.05, 1.9, -2.17], ["Al", -1.87, 3.93, -2.16], ["Al", 0.0, 3.87, -4.51], ["Al", 5.8, 15.49, 2.23], ["Al", 0.05, 5.78, -6.64], ["Al", 1.92, 5.82, -8.83], ["Al", 7.84, 17.48, -2.1], ["Al", 2.01, 7.74, -11.12], ["Al", 7.78, 19.4, -4.44], ["Al", 9.71, 19.29, -6.66], ["Al", 8.01, 21.27, -6.73], ["Al", 1.93, 1.94, -0.07], ["Al", 3.71, 1.87, -2.3], ["Al", 1.74, 3.89, -2.26], ["Al", 3.84, 3.79, -4.5], ["Al", 5.68, 3.61, -6.78], ["Al", 3.82, 5.84, -6.72], ["Al", 5.76, 5.82, -8.72], ["Al", 11.48, 17.63, -2.24], ["Al", 5.74, 8.02, -11.0], ["Al", 7.7, 3.86, -4.63], ["Al", 2.12, 11.49, -15.58], ["Al", 7.68, 6.02, -6.63], ["Nb", 11.5, 3.89, -8.87], ["Nb", 9.66, 13.51, 4.3], ["Nb", -3.79, 7.78, -8.86], ["Nb", -1.9, 5.79, -4.38], ["Nb", -0.01, 7.76, -8.62], ["Nb", 1.97, 9.66, -13.14], ["Nb", -0.01, 3.9, -0.04], ["Nb", 1.97, 5.77, -4.44], ["Nb", 3.86, 7.75, -8.91], ["Nb", 5.81, 9.72, -13.33], ["Nb", 3.77, 3.88, -0.18], ["Nb", 5.82, 5.91, -4.4], ["Nb", 7.66, 7.77, -8.91], ["Nb", 1.98, 13.61, -13.14], ["Nb", -1.86, 9.69, -4.23], ["Nb", -0.04, 11.59, -9.09], ["Nb", 0.01, 7.72, 0.04], ["Nb", 1.96, 9.71, -4.55], ["Nb", 3.77, 11.65, -8.69], ["Nb", 5.82, 13.58, -13.38], ["Nb", 5.77, 17.47, -13.07], ["Nb", 3.83, 7.69, 0.26], ["Nb", 5.77, 9.75, -4.59], ["Nb", 7.69, 11.64, -8.89], ["Nb", -0.01, 15.44, -8.8], ["Nb", 9.61, 9.71, -4.47], ["Nb", -1.92, 13.56, -4.39], ["Nb", 0.02, 11.63, -0.06], ["Nb", 1.96, 13.6, -4.41], ["Nb", 3.84, 15.44, -8.89], ["Nb", 1.94, 9.74, 4.26], ["Nb", 3.86, 11.67, -0.1], ["Nb", 5.81, 13.65, -4.42], ["Nb", 7.72, 15.47, -8.89], ["Nb", -1.92, 17.44, -4.21], ["Nb", 7.65, 11.61, -0.02], ["Nb", 9.65, 13.56, -4.18], ["Nb", 3.84, 19.28, -8.84], ["Nb", 0.03, 15.5, -0.19], ["Nb", 1.95, 17.44, -4.48], ["Nb", 1.92, 13.57, 4.22], ["Nb", 3.81, 15.54, 0.05], ["Nb", 5.94, 17.54, -4.41], ["Nb", 7.73, 19.4, -8.83], ["Nb", 5.72, 13.52, 4.45], ["Nb", 7.65, 15.49, 0.01], ["Nb", 9.68, 17.41, -4.71], ["Nb", 11.47, 15.39, 0.1]]}, "notes_on_the_results": {"doubts": ["In PBEsol and LDA the cells differ so much that the value is over 15% unsure.", "In PBEsol and LDA a higher range of η moves the value by over 20%.", "In r²SCAN the cells have so few levels near the Fermi level that the extrapolation is doubtful.", "Above about 300 µΩ·cm, localisation and the functionals' too small gaps matter, so the true value may be far higher.", "The perfect crystal should give zero, but gives 58 µΩ·cm in PBEsol and 57 µΩ·cm in LDA, as the fit can take low transitions between a crystal's own bands for scattering. This value may be too high by about as much.", "The perfect crystal has few or slow carriers, which so few k-points sample poorly, so with few or weak defects the value may be off severalfold.", "The methods differ by over 30%."]}, "run_times": ["relaxations with the learned potential PET-MAD, and not DFT, 5 runs (57 to 215 atoms): 24 to 66 s each on 4 vCPUs (AMD EPYC, Intel Xeon).", "PBEsol relaxation, in VASP, 5 runs (192 to 215 atoms): 574 to 5,553 s each on 32 vCPUs (AMD EPYC, Intel Xeon).", "r²SCAN single point with optical matrix elements, in VASP, 6 runs (192 to 215 atoms): 1,005 to 3,981 s each on 32 vCPUs (AMD EPYC, Intel Xeon).", "PBEsol single point with optical matrix elements, in VASP, 6 runs (192 to 215 atoms): 914 to 2,299 s each on 32 vCPUs (AMD EPYC).", "LDA single point with optical matrix elements, in VASP, 6 runs (192 to 215 atoms): 883 to 2,457 s each on 32 vCPUs (AMD EPYC, Intel Xeon)."]}